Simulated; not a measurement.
{"formula": "Y2Co3Ru3B4", "space_group": "P2/m", "property": "relaxed structure and formation energy", "method": {"name": "r²SCAN", "program": "dft", "known_error": "On magnetic metals in our tests, it missed measured formation enthalpies by 0.08 eV per atom and volumes by 2% on average. Its competing phases and elements may have used any of our builds. Put on one zero, their energies agreed within 0.13 meV per atom in nine of ten, but about one magnetic run in fifty ended in another state."}, "notes": ["A learned potential took the relaxation's first steps, and DFT finished it. No distortion of lower symmetry was looked for, except any that an order of spins or orbitals brings, so the crystal may be unstable against one.", "The hull is built from a list of measured and predicted phases of these elements, in the same method. Most of those were relaxed by a learned potential and then loosely by DFT, which in a few left the potential's cell as it was.", "In our tests the cohesive energies of 22 transition metals missed by 0.4 eV per atom on average, and a compound carries its elements' errors in proportion.", "The states at the Fermi level are averaged over about 0.1 eV.", "A label such as Co1 counts that element's sites, in the structure's order.", "Our list of phases has no other structure of this formula, so none was compared.", "r²SCAN puts the magnetic metals Cr, Fe and Co too low in energy beside many of their compounds, so one that has been made can seem unstable, most of all where that element is among its competing phases. In our tests, the formation energies of CoSb, Co₂P, Zr₂Co, HfCo₂, FeGe, FeSi and Cr₃Si lay about 0.1 to 0.2 eV per atom above measured ones, but those of Pt's alloys with Cr or Fe (CrPt₃, FePt, FePt₃ and Fe₃Pt) lay about as far below.", "r²SCAN can give a metal moments that are too large, or that the real one lacks, and can choose the wrong order."], "values": {"formation_energy_eV_per_atom": -0.459, "energy_above_hull_meV_per_atom": 36, "cohesive_energy_eV_per_atom": 5.96, "band_gap_eV": 0.0, "states_at_fermi_level_per_eV_per_atom": 0.45, "unenhanced_sommerfeld_coefficient_mJ_per_K2_per_mol_of_atoms": 1.05, "density_g_per_cm3": 8.08, "volume_Å3_per_atom": 12.01, "magnetic_order": "ferrimagnetic", "kind_of_order_is_decided_in_this_method": true, "net_moment_μB_per_formula_unit": 0.99, "dimensions_of_bonding": 3, "is_polar": false, "nearest_neighbours_Å": {"Co–B": 2.1, "Ru–B": 2.17, "Y–B": 2.95}, "neighbours": {"Y": "6 B at 2.95 to 3.22 Å, 6 Ru (2 at 2.95, 2 at 2.99 and 2 at 3.06 Å), 6 Co (2 at 2.99, 2 at 3.01 and 2 at 3.18 Å) and 2 Y at 3.01 Å", "Co1 and Co2": "4 B at 2.10 Å, 2 Co at 2.56 Å, 2 Ru at 2.62 Å and 4 Y at 2.99 to 3.01 Å", "Co3": "4 B at 2.10 Å, 4 Ru (2 at 2.56 and 2 at 2.63 Å), 2 Co at 3.01 Å and 4 Y at 3.18 Å", "Ru1": "4 B at 2.17 Å, 2 Co at 2.56 Å, 4 Ru (2 at 2.79 and 2 at 3.01 Å) and 4 Y at 3.06 Å", "Ru2": "4 B (2 at 2.18 and 2 at 2.19 Å), 3 Co (2 at 2.62 and 1 at 2.63 Å), 3 Ru (1 at 2.79 and 2 at 3.01 Å) and 4 Y (2 at 2.95 and 2 at 2.99 Å)", "B1": "2 Co at 2.10 Å, 4 Ru (2 at 2.17 and 2 at 2.18 Å) and 3 Y (1 at 2.95, 1 at 3.10 and 1 at 3.22 Å)", "B2": "4 Co at 2.10 Å, 2 Ru at 2.19 Å and 3 Y (1 at 2.95, 1 at 2.99 and 1 at 3.02 Å) [BCo₄Ru₂Y₃ tricapped trigonal prism]"}, "lowest_mixture_of_other_formulas": [{"formula": "YRu2B2", "space_group": "Fddd", "share_of_atoms": 0.625, "formation_energy_eV_per_atom": -0.617, "structure_is_by_analogy": true}, {"formula": "YCo2B2", "space_group": "I4/mmm", "share_of_atoms": 0.208, "formation_energy_eV_per_atom": -0.526, "structure_is_from": "the Materials Project"}, {"formula": "Co", "share_of_atoms": 0.167}], "energy_above_that_mixture_meV_per_atom": 36}, "structure": {"cell": {"a": 5.127, "b": 3.012, "c": 9.339, "beta": 92.09}, "sites": [["Y", "2m", 0.2623, 0, 0.2421], ["Co", "1b", 0, 0.5, 0], ["Co", "1e", 0.5, 0.5, 0], ["Co", "1f", 0, 0.5, 0.5], ["Ru", "1h", 0.5, 0.5, 0.5], ["Ru", "2n", 0.2331, 0.5, 0.7552], ["B", "2m", 0.2432, 0, 0.5863], ["B", "2m", 0.2451, 0, 0.9258]], "relaxed_in": "r²SCAN", "before_relaxation": {"source": "a calculated one, made by putting other elements into a structure from the Materials Project or the Crystallography Open Database and relaxing it with the learned potential PET-OMat", "space_group": "P2/m", "cell": {"a": 5.179, "b": 3.006, "c": 9.321, "beta": 91.43}, "sites": [["Y", "2m", 0.2558, 0, 0.2472], ["Co", "1b", 0, 0.5, 0], ["Co", "1e", 0.5, 0.5, 0], ["Co", "1f", 0, 0.5, 0.5], ["Ru", "1h", 0.5, 0.5, 0.5], ["Ru", "2n", 0.2386, 0.5, 0.7553], ["B", "2m", 0.2376, 0, 0.5832], ["B", "2m", 0.2466, 0, 0.9249]]}}, "notes_on_the_results": {"notes": ["The formation energy is relative to hcp Y (ferromagnetic in r²SCAN, unlike the real metal; the moments lower that metal by about 40 meV per Y atom), ferromagnetic fcc Co (lower in r²SCAN than its usual form), hcp Ru and α-rhombohedral B."]}, "run_times": {"relaxation_and_ground_state": ["r²SCAN single point, 16 runs: from 13 s (12 atoms, 324 k-points, light settings) to 3.8 min (24 atoms, 176 k-points, spin-polarised, light settings) on 4 vCPUs, summing to 16 min.", "r²SCAN single point, 2 runs (spin-polarised, light settings): 4 s (24 atoms, 168 k-points) and 5 s (48 atoms, 84 k-points) on one H100 GPU.", "r²SCAN single point, 4 runs (spin-polarised): from 8 s (12 atoms, 336 k-points, light settings) to 65 s (24 atoms, 308 k-points) on 16 vCPUs (AMD EPYC), summing to 2.3 min.", "r²SCAN relaxation (12 atoms, 270 k-points, spin-polarised, 6 steps): 55 s on 4 vCPUs (AMD EPYC 9R45).", "r²SCAN relaxation (12 atoms, 270 k-points, spin-polarised, 4 steps): 4 s on one H100 GPU.", "r²SCAN relaxation (24 atoms, 308 k-points, spin-polarised, 4 steps): 82 s on 16 vCPUs (AMD EPYC).", "r²SCAN single point, with its SCF unconverged, 3 runs (24 atoms, spin-polarised, light settings): from 8.7 min (160 k-points) to 25 min (189 k-points) on 4 vCPUs (Intel Xeon), summing to 53 min.", "r²SCAN single point, 5 runs (24 atoms, spin-polarised, light settings): from 2.1 min (200 k-points) to 10 min (189 k-points) on 16 vCPUs, summing to 28 min.", "r²SCAN single point, 3 runs (24 atoms, 160 k-points, spin-polarised, light settings): 12 to 68 s each on one H100 GPU, summing to 93 s.", "r²SCAN single point, 2 runs (24 atoms, spin-polarised, light settings): 6.0 min (200 k-points) and 7.4 min (160 k-points) on 4 vCPUs.", "r²SCAN single point with band energies (12 atoms, 616 k-points, bands at 404 k-points, spin-polarised): 32 s on 16 vCPUs (AMD EPYC).", "Together these used 14 vCPU-hours and 1.8 min of an H100."]}}